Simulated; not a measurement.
{"formula": "Pd8Pt2Ag", "space_group": "C2/m", "property": "magnetocrystalline anisotropy and orbital moments", "method": {"name": "r²SCAN with spin–orbit coupling, in the projected form, by second variation, summed by tetrahedra, without the spins' canting", "program": "dft", "known_error": "On 20 ferromagnetic metals in our tests, given their measured structures and orders, it had the measured easy direction for 16 and the anisotropy constant within a factor of two for 10, but another order can reverse its sign. r²SCAN has no unique form for spins that can tilt. On 60 random magnets with small cells, in the DFT code but with smearing, older PAW data and coarser k-meshes, the spin–orbit part in its multicollinear form, which we trust less, differed from the projected form's by a median of 21%, and had the other sign for 6."}, "notes": ["The anisotropy field is 2K/M, the magnetic hardness is √(K/μ₀M²), and the bound on the energy product is for a coercivity as large as that field.", "With so heavy an element, second variation can be a third off a self-consistent result.", "The anisotropy is for 0 K, and includes the dipolar energy. We haven't tested the orbital moments against measurements.", "An element's sites are numbered as they come in the structure.", "The remaining notes are on the crystal's structure and ground state.", "The magnetic orders were compared without spin–orbit coupling, which is strong on Pt, and can change which is lowest."], "caution": "The crystal's structure or ground state is in some doubt; see the notes after the results.", "values": {"anisotropy_constant_MJ_per_m3": 3.35, "anisotropy_energy_meV_per_magnetic_atom": 0.35, "easy_axis": "[−0.27 0 1]", "hard_axis": "[0.58 0 1]", "direction_is_clear_of_the_k_point_error": true, "anisotropy_field_T": 37, "magnetic_hardness_parameter": 9.12, "bound_on_the_energy_product_kJ_per_m3": 10, "spin_magnetisation_T": 0.22, "orbital_moments_μB": {"spins along [−0.27 0 1]": {"Pd1": 0.014, "Pd2": 0.016, "Pd3": 0.01, "Pd4": 0.04, "Pt": 0.183}, "spins along b": {"Pd1": 0.023, "Pd2": 0.016, "Pd3": 0.019, "Pd4": 0.027, "Pt": 0.164}}}, "structure": {"cell": {"a": 14.201, "b": 3.933, "c": 6.186, "beta": 104.85}, "sites": [["Pd", "4i", 0.0916, 0, 0.4565], ["Pd", "4i", 0.183, 0, 0.9107], ["Pd", "4i", 0.3628, 0, 0.815], ["Pd", "4i", 0.4537, 0, 0.2752], ["Pt", "4i", 0.2733, 0, 0.365], ["Ag", "2a", 0, 0, 0]], "relaxed_in": "r²SCAN", "starting_structure": "a calculated one from the Alexandria database"}, "ground_state": {"method": "r²SCAN", "program": "dft", "energy_above_hull_meV_per_atom": 17, "magnetic_order": "ferromagnetic", "kind_of_order_is_decided_in_this_method": false}, "notes_on_the_results": {"notes": ["Spin–orbit coupling is added to the collinear state by second variation. In r²SCAN the spin moments within atomic spheres are Pd1 0.36, Pd2 0.29, Pd3 0.32, Pd4 0.32, Pt 0.39 μB. The magnetic atoms are taken to be those of Pd1, Pd2, Pd3, Pd4 and Pt.", "The easiest direction is [−0.27 0 1]. Spins along b cost 0.349 meV per magnetic atom more, and along [0.58 0 1], the hardest, 0.397. The barrier between the first two is K = 3.35 MJ/m³, to within about 0.49 from the k-points and how they are summed.", "In meV per magnetic atom, the energy along b less that along [−0.27 0 1] is made of +0.247 from spin–orbit coupling in second variation with smearing, +0.102 from removing the smearing and +0.000 from the dipolar fields between the atoms (without a sample's shape). Half the change in each element's spin–orbit energy is Pd −0.127, Pt +0.265, Ag +0.000. That splits what two elements cause together equally between them, and would add up to the first part if second order were exact. Here the shares add up to +0.138, which is far from it, so they are at best a rough guide to which element causes the anisotropy.", "Orbital moments are means over a site's atoms, projected on orthogonalised (Löwdin) atomic orbitals, in second variation, and positive where parallel to the atom's spin.", "The dipolar part is summed over the spin density of the run without spin–orbit coupling. It leaves out each atom's field on itself, taking an atom to be all the points that lie nearest to it.", "In its projected form, r²SCAN sees the spin density only along the direction that is being tested, so a tilt of the spins away from that direction has no exchange field. Symmetry lets the spins cant when they lie along some of these directions. The projected form leaves out the energy of that canting, which can exceed the whole anisotropy, and reverse its sign.", "The finest k-mesh has 6,075 points. The directions' energies are summed on it by tetrahedra, which have no smearing but converge more slowly with the k-mesh. The density, the spin and orbital moments and the elements' shares have a Gaussian smearing of 0.1 eV. The PAW data and the cutoff, of 627 eV, are the defaults of the DFT code.", "The remaining notes are on the crystal's structure and ground state.", "The magnetic order is undecided, since the lowest states are too close to rank with confidence. DFT often gives a metal weak moments that the real one lacks, so this one's may not be real.", "Spin–orbit coupling takes the ground state's largest spin moment from 0.38 to 0.25 μB."]}, "run_times": {"this_property": ["r²SCAN single point (11 atoms, 225 k-points, spin-polarised): 61 s on 8 vCPUs (Intel Xeon).", "NumPy and SciPy, dipolar sum over the spin density: 9 s on 8 vCPUs (Intel Xeon).", "r²SCAN single point with force-theorem magnetic anisotropy, continued from the converged state, 2 runs (11 atoms, 225 k-points, spin-polarised): 11 min (1,800-point k-mesh for the non-self-consistent bands) and 25 min (6,075-point k-mesh for the non-self-consistent bands) on 8 vCPUs (Intel Xeon).", "Together these used 5.0 vCPU-hours."]}}